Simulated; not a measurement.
{"formula": "RbV5S8", "space_group": "Cm", "property": "dielectric response", "method": {"name": "r²SCAN+U (U = 1 eV on V) finite displacements for the vibrations and the Born charges, by forces and Berry phases, and HSE06 perturbation theory for the electronic permittivity, at 0 K, in its magnetic order", "program": "dft", "known_error": "In our tests of this method on magnetic insulators in which HSE06 gave a value, most of them with a U, the electronic permittivity was typically 5% from the measured one (12 crystals, whose mean errors reached 10%), and the static one typically 7% (15, many measured at room temperature, whose mean errors reached 21%)."}, "notes": ["Perturbation theory here doesn't take r²SCAN with spin, so the electronic permittivity is HSE06's, on the same structure.", "The indices and the reflectance, at normal incidence, hold well below the gap and above the vibrations, and the polarisability is by Clausius and Mossotti's relation. A single permittivity is a mean over directions, and the single index and the reflectance follow from the mean electronic permittivity. The principal indices are listed lowest first, and the birefringence is their spread.", "Tensors have x along a and y in the plane of a and b.", "The listed frequencies are harmonic, at Γ and transverse, with each degenerate set given once. Stability away from Γ wasn't calculated.", "The static permittivity is for a cell that keeps its shape, so it leaves out any part from a piezoelectric strain.", "The remaining notes are on the crystal's structure and ground state.", "r²SCAN can choose the wrong magnetic order, or give one to a crystal that really has none."], "caution": "Some of these results are doubtful; see the notes after them.", "values": {"static_permittivity": 14.3, "electronic_permittivity": 8.34, "ionic_permittivity": 5.99, "refractive_index": 2.89, "principal_refractive_indices": [2.702, 2.901, 3.048], "birefringence": 0.346, "reflectance_below_the_gap": 0.236, "electronic_polarisability_Å3_per_formula_unit": 45.4, "static_permittivity_tensor": [[17.0, -0.2, 1.2], [-0.2, 12.0, 0.6], [1.2, 0.6, 14.0]], "electronic_permittivity_tensor": [[9.29, -0.08, -0.02], [-0.08, 7.54, 0.45], [-0.02, 0.45, 8.18]], "born_charges_e": [{"site": "Rb", "mean": 1.52, "tensor": [[1.05, -0.02, -0.03], [0, 1.85, 0.12], [0, -0.07, 1.66]]}, {"site": "V1", "mean": 3.08, "tensor": [[3.63, -0.19, 0.07], [0.09, 2.72, -0.2], [0.08, 0, 2.9]]}, {"site": "V2", "mean": 1.42, "tensor": [[0.86, -2.63, -1.86], [-0.67, 1.58, 0.08], [-0.01, 0.17, 1.82]]}, {"site": "V3", "mean": 2.7, "tensor": [[3.0, 0.1, 1.97], [0.12, 1.37, 0], [2.07, -0.19, 3.72]]}, {"site": "V4", "mean": 1.56, "tensor": [[1.12, 2.56, 2.04], [0.89, 2.0, 0.01], [0.09, 0.68, 1.57]]}, {"site": "V5", "mean": 2.53, "tensor": [[2.6, 0.2, -1.23], [-0.31, 2.39, -0.45], [-0.84, -0.21, 2.6]]}, {"site": "S1", "mean": -2.04, "tensor": [[-1.32, 0.08, -0.35], [-0.08, -1.4, -0.68], [-0.45, -0.68, -3.39]]}, {"site": "S2", "mean": -2.4, "tensor": [[-2.68, -0.01, -0.09], [0.14, -2.87, 0.6], [0.06, -0.23, -1.66]]}, {"site": "S3", "mean": -0.45, "tensor": [[0.09, 0.09, -0.5], [0.11, -0.34, 0.34], [0.1, 0.15, -1.09]]}, {"site": "S4", "mean": -1.52, "tensor": [[-1.73, -0.36, -0.01], [0.21, -1.33, -0.18], [-0.43, 0.23, -1.5]]}, {"site": "S5", "mean": -2.06, "tensor": [[-2.66, 0, -0.1], [-0.05, -1.53, -0.15], [-0.25, 0.28, -2.0]]}, {"site": "S6", "mean": -0.36, "tensor": [[0.05, -0.02, 0.44], [-0.31, -0.17, 0.38], [-0.14, 0.18, -0.96]]}, {"site": "S7", "mean": -2.33, "tensor": [[-2.77, 0.09, 0.12], [0.04, -2.81, 0.78], [-0.02, 0.36, -1.4]]}, {"site": "S8", "mean": -1.65, "tensor": [[-1.24, 0.11, -0.48], [-0.18, -1.47, -0.66], [-0.26, -0.66, -2.25]]}], "infrared_active_frequencies_cm-1": [65, 69, 85, 101, 102, 111, 116, 121, 129, 138, 142, 157, 172, 178, 181, 221, 234, 240, 247, 258, 263, 267, 270, 281, 285, 289, 295, 295, 299, 304, 307, 317, 321, 336, 343, 355, 367, 371, 395], "permittivity_that_each_adds": [0.42, 0.15, 0.28, 0.08, 0.05, 0.24, 0.08, 0.47, 0.12, 0.23, 0.04, 0.11, 0.02, 0.45, 0.09, 0.48, 0.05, 0.22, 0.06, 0.03, 0.03, 0.02, 0.04, 0.19, 0.14, 0.21, 0.08, 0.26, 0.07, 0.19, 0.17, 0.27, 0.14, 0.02, 0.13, 0.05, 0.04, 0.18, 0.07], "other_optical_frequencies_cm-1": [], "highest_polar_longitudinal_frequency_cm-1": 406}, "structure": {"cell": {"a": 17.731, "b": 3.512, "c": 8.651, "beta": 105.04}, "sites": [["Rb", "2a", 0, 0, 0], ["V", "2a", 0.1527, 0, 0.4888], ["V", "2a", 0.214, 0, 0.856], ["V", "2a", 0.508, 0, 0.498], ["V", "2a", 0.7913, 0, 0.1542], ["V", "2a", 0.8438, 0, 0.5225], ["S", "2a", 0.0764, 0, 0.6681], ["S", "2a", 0.2606, 0, 0.3424], ["S", "2a", 0.3387, 0, 0.0165], ["S", "2a", 0.4163, 0, 0.6743], ["S", "2a", 0.5883, 0, 0.3219], ["S", "2a", 0.666, 0, 0.9922], ["S", "2a", 0.7388, 0, 0.6644], ["S", "2a", 0.9263, 0, 0.3445]], "relaxed_in": "r²SCAN", "starting_structure": "a calculated one from the Materials Project"}, "ground_state": {"method": "r²SCAN", "program": "dft", "energy_above_hull_meV_per_atom": 0, "magnetic_order": "ferrimagnetic", "kind_of_order_is_decided_in_this_method": false}, "notes_on_the_results": {"notes": ["In r²SCAN the gap is under 0.3 eV, so the crystal was relaxed again in r²SCAN+U, with a U of 1 eV on V. These results are for that crystal, and the structure that is given is the one from which it began. The new cell is 3.0% larger, with the space group P1, and its gap on the k-mesh is 0.65 eV. Any axes, sites and symmetries in these results are that group's.", "Of the 5.99 that the ions add to the mean permittivity, 0.48 comes from the vibration at 221 cm⁻¹ (kinetic energy 83% S and 17% V). The lowest vibration that adds 0.1 or more is at 65 cm⁻¹ (75% Rb, 13% V and 12% S), and adds 0.42. The polar vibrations' mean frequency, weighted by what each adds and taken over inverse squares, is 136 cm⁻¹.", "The lowest optical vibration's kinetic energy is 75% Rb, 13% V and 12% S, and the highest one's 59% S and 41% V.", "Where the gap without exact exchange is narrow or closed, as it is here, HSE06's electronic permittivity can be far off.", "For comparison, the crystal was relaxed again and calculated wholly in PBEsol, with a U of 2.4 eV on V. Against the new cell's, its volume there is 4.1% smaller. Its gap on the k-mesh is then 0.40 eV. That gives a mean electronic permittivity of 15.06 and a static one of 22.5, with the lowest vibration at 67 cm⁻¹. That relaxation, and any run in PBEsol with phonons or Berry phases, count in this record's times, but not in its values.", "The remaining notes are on the crystal's structure and ground state.", "The crystal's relaxation began in space group C2/m with 14 atoms in the primitive cell, and didn't keep that symmetry.", "The magnetic order is undecided, since the order that was lowest in rougher runs has no final run on this structure.", "The pattern of the opposed spins is in doubt, since the order that was lowest in rougher runs seems to lack a change of structure by which the ground state gained.", "Against the structure on which the magnetic orders were first compared, the lowest one's relaxation shifts atoms by up to 0.13 Å.", "Calculated moments can open a gap as narrow as this crystal's in one that is really a metal, as r²SCAN's do in TaSe₂, though a real gap may also be wider."]}, "run_times": {"this_property": ["r²SCAN+U single point, 10 runs (14 atoms, spin-polarised): from 26 s (20 k-points, light settings) to 1.9 min (60 k-points) on 4 vCPUs (Intel Xeon), summing to 12 min.", "r²SCAN+U single point, 3 runs (14 atoms, spin-polarised): from 9 s (48 k-points) to 74 s (160 k-points) on 16 vCPUs, summing to 1.8 min.", "r²SCAN+U search for the lowest filling of the orbitals, 3 runs (14 atoms, spin-polarised, light settings): from 44 s (16 k-points) to 2.8 min (15 k-points) on 4 vCPUs (Intel Xeon), summing to 4.7 min.", "r²SCAN+U relaxation, 4 runs (14 atoms, spin-polarised): from 30 s (168 k-points, 2 steps) to 73 s (72 k-points, 5 steps) on 16 vCPUs, summing to 3.0 min.", "r²SCAN+U single point with band energies, 2 runs (14 atoms, 168 k-points, spin-polarised): 21 s (bands at 46 k-points) and 43 s (bands at 276 k-points) on 16 vCPUs (AMD EPYC).", "r²SCAN+U finite-difference Γ-point phonons with their ground state (14 atoms, 168 k-points, spin-polarised): 78 min on 16 vCPUs (Intel Xeon).", "r²SCAN+U single point with Berry-phase polarisation, 85 runs (14 atoms, 220 k-points, spin-polarised): 28 s to 1.9 min each on 16 vCPUs, summing to 88 min.", "HSE06 single point (14 atoms, 36 k-points, spin-polarised): 12 min on 16 vCPUs (AMD EPYC).", "HSE06 DFPT permittivity and Born charges with their ground state (14 atoms, 36 k-points, further k-points of its own for the field's response, spin-polarised): 46 min on 32 vCPUs (Intel Xeon).", "PBEsol+U single point, 4 runs (14 atoms, spin-polarised): from 18 s (20 k-points, light settings) to 64 s (48 k-points) on 4 vCPUs (Intel Xeon), summing to 2.5 min.", "PBEsol+U single point (14 atoms, 160 k-points, spin-polarised): 38 s on 16 vCPUs (Intel Xeon).", "PBEsol+U search for the lowest filling of the orbitals, 2 runs (14 atoms, 16 k-points, spin-polarised, light settings): 34 s to 1.7 min each on 4 vCPUs (Intel Xeon).", "PBEsol+U relaxation, 2 runs (14 atoms, spin-polarised): 21 s (176 k-points, 2 steps) and 58 s (72 k-points, 9 steps) on 16 vCPUs.", "PBEsol+U single point with band energies, 2 runs (14 atoms, 176 k-points, spin-polarised): 41 s (bands at 32 k-points) and 1.8 min (bands at 275 k-points) on 16 vCPUs (Intel Xeon).", "PBEsol+U DFPT Γ-point phonons, permittivity and Born charges with their ground state (14 atoms, 176 k-points, further k-points of its own for the field's response, spin-polarised): 25 min on 16 vCPUs (Intel Xeon).", "Together these used 83 vCPU-hours."]}}